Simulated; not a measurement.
{"material": "GaAs/Hg₀.₁₂₅Zn₀.₈₇₅S₀.₆₈₇₅Se₀.₃₁₂₅ on GaAs(110)", "family": "junctions between semiconductors of different families", "design": {"substrate": "GaAs", "face": "110", "first": "GaAs", "second": "Hg0.125Zn0.875S0.6875Se0.3125"}, "junction": "GaAs/Hg₀.₁₂₅Zn₀.₈₇₅S₀.₆₈₇₅Se₀.₃₁₂₅ on GaAs(110)", "substrate": "GaAs", "face": "110", "method": "VASP. Each layer is strained to the substrate's lattice and relaxed in r²SCAN+rVV10. Its band edges are HSE06's, plus the shift that spin–orbit coupling gives the valence edge in r²SCAN. A superlattice of the two, relaxed in r²SCAN, lines them up. An alloy's conduction edge is the centre of its lowest unfolded valley. Its valence edge comes from the centre of its cell's three top levels, split again by the standard three-band formula, with its parents' calculated splitting under this strain and the cell's own strength of spin–orbit coupling.", "check_against_measurements": {"summary": "Against 14 measured junctions between families, the barrier for holes missed by 0.38 eV on average and by up to 0.75. Ten have germanium or its tin alloy as one side, six of them from one laboratory, and all ten steps came out too large in size. Only two join a III–V to a II–VI, and both came out about 0.2 eV too small. The other two, with silicon and copper chloride, came out 0.6 eV too small, and silicon-rich layers were left out of these rules after that was seen. Ten were measured on (001), where the offset depends on the interface's make-up, and all were calculated on (110). Barriers for electrons missed by 0.34 on average, their changes were no better than predicting none, and the gaps weren't scored.", "properties": {"barrier for holes": {"bar": "missed, with values 0.38 eV off on average against a bar of 0.34, though its error in a change is 0.17 where predicting no change has 0.49", "least_change_taken_as_resolved": "0.65 eV"}}, "failed": {"barrier for electrons": "an error in a change of 0.34 eV, against a bar of 0.17 and 0.33 for predicting no change"}}, "limits": "The atoms are at rest and the interfaces abrupt. Each layer is taken as coherent and uniform, whether or not it could be grown so. This method's gaps are mostly too small, by up to about 0.3 eV in cubic III–V compounds, 0.5 in cubic II–VI ones and 0.9 in ZnO, so it can close a narrow gap that is really open. Real interfaces between families mix and dope each other, which is left out. Against the centre of the top levels in cells of 256 atoms, in r²SCAN without spin–orbit coupling, an alloy's valence edge was mostly within 0.04 eV, but up to 0.12 too low in alloys of very unlike anions, whose highest, partly localised level lay up to 0.18 above it. The small cell also mixes the valleys, so the conduction edge can lie 0.3 eV above the cell's lowest level, and is then uncertain by about 0.1.", "definition": "A barrier is the step in energy that a carrier meets in passing from the first layer into the second, as the mean of the superlattice's two interfaces. For electrons it is the second layer's conduction edge less the first's, and for holes the first layer's valence edge less the second's.", "barriers_eV": {"HSE06": {"electrons": -0.191, "holes": 0.957}, "HSE06 with spin–orbit coupling": {"electrons": -0.191, "holes": 1.039}}, "alignment_as_calculated": "of type II, with electrons in the second layer and holes in the first, whose edges lie 1.11 eV apart, though its smaller barrier is near enough to zero for the method's error to change the type", "first_layer": {"material": "GaAs", "cell": "four atoms", "unstrained_a_by_Vegards_law_A": 5.651, "mean_strain_in_plane_percent": 0.0, "strain_along_growth_axis_percent": -0.0, "mean_tensile_stress_in_plane_GPa": -0.0, "mean_bond_lengths_A": {"Ga–As": 2.447}, "band_gap_eV": {"HSE06": 1.412, "HSE06 with spin–orbit coupling": 1.304}, "HSE06_valleys_above_conduction_edge_eV": {"Γ": [-0.0], "L": [0.35, 0.35, 0.35, 0.35], "Δ": [0.62, 0.62, 0.62], "X": [0.65, 0.65, 0.65]}, "r2SCAN_splitting_of_top_two_valence_bands_eV": 0.0, "structure_before_relaxing": {"cell_A": [[3.996, 0.0, 0.0], [0.0, 5.651, 0.0], [0.0, 0.0, 3.996]], "symbols": ["Ga", "As", "Ga", "As"], "positions_A": [[0.0, 0.0, 0.999], [0.0, 1.413, 2.997], [1.998, 2.826, 2.997], [1.998, 4.238, 0.999]]}, "structure_after_relaxing": {"cell_A": [[3.996, 0.0, 0.0], [0.0, 5.651, 0.0], [0.0, 0.0, 3.996]], "symbols": ["Ga", "As", "Ga", "As"], "positions_A": [[0.0, 0.0, 0.999], [0.0, 1.413, 2.997], [1.998, 2.826, 2.997], [1.998, 4.238, 0.999]]}}, "second_layer": {"material": "Hg0.125Zn0.875S0.6875Se0.3125", "cell": "one special quasirandom structure of 32 atoms", "unstrained_a_by_Vegards_law_A": 5.524, "mean_strain_in_plane_percent": 2.3, "strain_along_growth_axis_percent": -1.8, "mean_tensile_stress_in_plane_GPa": 3.1, "mean_bond_lengths_A": {"Hg–S": 2.551, "Hg–Se": 2.621, "Zn–S": 2.369, "Zn–Se": 2.457}, "band_gap_eV": {"HSE06": 2.179, "HSE06 with spin–orbit coupling": 2.153}, "HSE06_valleys_above_conduction_edge_eV": {"Γ": [0.0], "L": [1.25, 1.31, 1.57, 1.54], "X": [1.75, 1.72, 1.64], "Δ": [1.86, 1.82, 1.74]}, "splitting_of_top_two_valence_bands_from_its_parents_under_this_strain_eV": 0.173, "small_cells_own_highest_level_above_the_valence_edge_eV": 0.019, "structure_before_relaxing": {"cell_A": [[7.992, 0.0, 0.0], [0.0, 11.302, 0.0], [0.0, 0.0, 7.706]], "symbols": ["Hg", "S", "Zn", "Se", "Zn", "S", "Zn", "S", "Zn", "Se", "Zn", "S", "Zn", "Se", "Zn", "S", "Zn", "S", "Zn", "S", "Zn", "S", "Zn", "S", "Zn", "Se", "Zn", "Se", "Zn", "S", "Hg", "S"], "positions_A": [[0.0, 0.0, 0.963], [0.0, 1.413, 2.89], [1.998, 2.826, 2.89], [1.998, 4.238, 0.963], [0.0, 0.0, 4.816], [0.0, 1.413, 6.743], [1.998, 2.826, 6.743], [1.998, 4.238, 4.816], [0.0, 5.651, 0.963], [0.0, 7.064, 2.89], [1.998, 8.476, 2.89], [1.998, 9.889, 0.963], [0.0, 5.651, 4.816], [0.0, 7.064, 6.743], [1.998, 8.476, 6.743], [1.998, 9.889, 4.816], [3.996, 0.0, 0.963], [3.996, 1.413, 2.89], [5.994, 2.826, 2.89], [5.994, 4.238, 0.963], [3.996, 0.0, 4.816], [3.996, 1.413, 6.743], [5.994, 2.826, 6.743], [5.994, 4.238, 4.816], [3.996, 5.651, 0.963], [3.996, 7.064, 2.89], [5.994, 8.476, 2.89], [5.994, 9.889, 0.963], [3.996, 5.651, 4.816], [3.996, 7.064, 6.743], [5.994, 8.476, 6.743], [5.994, 9.889, 4.816]]}, "structure_after_relaxing": {"cell_A": [[7.992, 0.0, 0.0], [0.0, 11.302, 0.0], [0.0, 0.0, 7.672]], "symbols": ["Hg", "S", "Zn", "Se", "Zn", "S", "Zn", "S", "Zn", "Se", "Zn", "S", "Zn", "Se", "Zn", "S", "Zn", "S", "Zn", "S", "Zn", "S", "Zn", "S", "Zn", "Se", "Zn", "Se", "Zn", "S", "Hg", "S"], "positions_A": [[0.095, 0.037, 0.95], [-0.002, 1.567, 3.0], [2.019, 2.768, 2.953], [1.997, 4.183, 0.969], [0.013, 0.041, 4.786], [-0.004, 1.556, 6.579], [2.017, 2.774, 6.636], [2.02, 4.203, 4.785], [-0.069, 5.536, 0.994], [-0.0, 7.089, 2.901], [2.026, 8.539, 2.908], [2.155, 9.842, 0.945], [0.023, 5.479, 4.766], [0.14, 6.962, 6.698], [2.087, 8.493, 6.681], [2.006, 9.968, 4.807], [3.916, 0.118, 0.965], [3.982, 1.465, 2.896], [5.965, 2.825, 2.898], [5.966, 4.2, 0.955], [3.983, 0.04, 4.782], [3.99, 1.45, 6.691], [5.971, 2.819, 6.691], [5.97, 4.233, 4.799], [4.027, 5.592, 0.934], [4.002, 7.056, 2.914], [5.981, 8.509, 2.987], [5.863, 9.958, 1.044], [3.971, 5.527, 4.824], [3.859, 6.926, 6.688], [5.94, 8.381, 6.613], [5.994, 10.09, 4.706]]}}, "superlattice_before_relaxing": {"cell_A": [[7.992, 0.0, 0.0], [0.0, 11.302, 0.0], [0.0, 0.0, 31.327]], "symbols": ["Ga", "As", "Ga", "As", "Ga", "As", "Ga", "As", "Ga", "As", "Ga", "As", "Ga", "As", "Ga", "As", "Ga", "As", "Ga", "As", "Ga", "As", "Ga", "As", "Ga", "As", "Ga", "As", "Ga", "As", "Ga", "As", "Ga", "As", "Ga", "As", "Ga", "As", "Ga", "As", "Ga", "As", "Ga", "As", "Ga", "As", "Ga", "As", "Ga", "As", "Ga", "As", "Ga", "As", "Ga", "As", "Ga", "As", "Ga", "As", "Ga", "As", "Ga", "As", "Hg", "S", "Zn", "Se", "Zn", "S", "Zn", "S", "Zn", "Se", "Zn", "S", "Zn", "Se", "Zn", "S", "Zn", "S", "Zn", "S", "Zn", "S", "Zn", "S", "Zn", "Se", "Zn", "Se", "Zn", "S", "Hg", "S", "Hg", "S", "Zn", "Se", "Zn", "S", "Zn", "S", "Zn", "Se", "Zn", "S", "Zn", "Se", "Zn", "S", "Zn", "S", "Zn", "S", "Zn", "S", "Zn", "S", "Zn", "Se", "Zn", "Se", "Zn", "S", "Hg", "S"], "positions_A": [[0.0, 0.0, 0.999], [0.0, 1.413, 2.997], [1.998, 2.826, 2.997], [1.998, 4.238, 0.999], [0.0, 0.0, 4.995], [0.0, 1.413, 6.993], [1.998, 2.826, 6.993], [1.998, 4.238, 4.995], [0.0, 0.0, 8.991], [0.0, 1.413, 10.989], [1.998, 2.826, 10.989], [1.998, 4.238, 8.991], [0.0, 0.0, 12.987], [0.0, 1.413, 14.984], [1.998, 2.826, 14.984], [1.998, 4.238, 12.987], [0.0, 5.651, 0.999], [0.0, 7.064, 2.997], [1.998, 8.476, 2.997], [1.998, 9.889, 0.999], [0.0, 5.651, 4.995], [0.0, 7.064, 6.993], [1.998, 8.476, 6.993], [1.998, 9.889, 4.995], [0.0, 5.651, 8.991], [0.0, 7.064, 10.989], [1.998, 8.476, 10.989], [1.998, 9.889, 8.991], [0.0, 5.651, 12.987], [0.0, 7.064, 14.984], [1.998, 8.476, 14.984], [1.998, 9.889, 12.987], [3.996, 0.0, 0.999], [3.996, 1.413, 2.997], [5.994, 2.826, 2.997], [5.994, 4.238, 0.999], [3.996, 0.0, 4.995], [3.996, 1.413, 6.993], [5.994, 2.826, 6.993], [5.994, 4.238, 4.995], [3.996, 0.0, 8.991], [3.996, 1.413, 10.989], [5.994, 2.826, 10.989], [5.994, 4.238, 8.991], [3.996, 0.0, 12.987], [3.996, 1.413, 14.984], [5.994, 2.826, 14.984], [5.994, 4.238, 12.987], [3.996, 5.651, 0.999], [3.996, 7.064, 2.997], [5.994, 8.476, 2.997], [5.994, 9.889, 0.999], [3.996, 5.651, 4.995], [3.996, 7.064, 6.993], [5.994, 8.476, 6.993], [5.994, 9.889, 4.995], [3.996, 5.651, 8.991], [3.996, 7.064, 10.989], [5.994, 8.476, 10.989], [5.994, 9.889, 8.991], [3.996, 5.651, 12.987], [3.996, 7.064, 14.984], [5.994, 8.476, 14.984], [5.994, 9.889, 12.987], [0.095, 0.037, 16.933], [7.99, 1.567, 18.984], [2.019, 2.768, 18.937], [1.997, 4.183, 16.953], [0.013, 0.041, 20.769], [7.988, 1.556, 22.562], [2.017, 2.774, 22.619], [2.02, 4.203, 20.769], [7.923, 5.536, 16.978], [7.992, 7.089, 18.884], [2.026, 8.539, 18.891], [2.155, 9.842, 16.928], [0.023, 5.479, 20.749], [0.14, 6.962, 22.682], [2.087, 8.493, 22.664], [2.006, 9.968, 20.79], [3.916, 0.118, 16.949], [3.982, 1.465, 18.879], [5.965, 2.825, 18.881], [5.966, 4.2, 16.939], [3.983, 0.04, 20.766], [3.99, 1.45, 22.674], [5.971, 2.819, 22.674], [5.97, 4.233, 20.782], [4.027, 5.592, 16.917], [4.002, 7.056, 18.897], [5.981, 8.509, 18.97], [5.863, 9.958, 17.028], [3.971, 5.527, 20.807], [3.859, 6.926, 22.672], [5.94, 8.381, 22.597], [5.994, 10.09, 20.69], [0.095, 0.037, 24.605], [7.99, 1.567, 26.655], [2.019, 2.768, 26.608], [1.997, 4.183, 24.624], [0.013, 0.041, 28.441], [7.988, 1.556, 30.234], [2.017, 2.774, 30.291], [2.02, 4.203, 28.44], [7.923, 5.536, 24.65], [7.992, 7.089, 26.556], [2.026, 8.539, 26.563], [2.155, 9.842, 24.6], [0.023, 5.479, 28.421], [0.14, 6.962, 30.353], [2.087, 8.493, 30.336], [2.006, 9.968, 28.462], [3.916, 0.118, 24.621], [3.982, 1.465, 26.551], [5.965, 2.825, 26.553], [5.966, 4.2, 24.611], [3.983, 0.04, 28.437], [3.99, 1.45, 30.346], [5.971, 2.819, 30.346], [5.97, 4.233, 28.454], [4.027, 5.592, 24.589], [4.002, 7.056, 26.569], [5.981, 8.509, 26.642], [5.863, 9.958, 24.699], [3.971, 5.527, 28.479], [3.859, 6.926, 30.343], [5.94, 8.381, 30.268], [5.994, 10.09, 28.361]]}, "superlattice_after_relaxing": {"cell_A": [[7.992, 0.0, 0.0], [0.0, 11.302, 0.0], [0.0, 0.0, 31.327]], "symbols": ["Ga", "As", "Ga", "As", "Ga", "As", "Ga", "As", "Ga", "As", "Ga", "As", "Ga", "As", "Ga", "As", "Ga", "As", "Ga", "As", "Ga", "As", "Ga", "As", "Ga", "As", "Ga", "As", "Ga", "As", "Ga", "As", "Ga", "As", "Ga", "As", "Ga", "As", "Ga", "As", "Ga", "As", "Ga", "As", "Ga", "As", "Ga", "As", "Ga", "As", "Ga", "As", "Ga", "As", "Ga", "As", "Ga", "As", "Ga", "As", "Ga", "As", "Ga", "As", "Hg", "S", "Zn", "Se", "Zn", "S", "Zn", "S", "Zn", "Se", "Zn", "S", "Zn", "Se", "Zn", "S", "Zn", "S", "Zn", "S", "Zn", "S", "Zn", "S", "Zn", "Se", "Zn", "Se", "Zn", "S", "Hg", "S", "Hg", "S", "Zn", "Se", "Zn", "S", "Zn", "S", "Zn", "Se", "Zn", "S", "Zn", "Se", "Zn", "S", "Zn", "S", "Zn", "S", "Zn", "S", "Zn", "S", "Zn", "Se", "Zn", "Se", "Zn", "S", "Hg", "S"], "positions_A": [[0.052, 0.087, 1.024], [0.01, 1.53, 2.992], [2.001, 2.941, 3.041], [2.0, 4.222, 0.992], [-0.001, 0.086, 4.968], [0.001, 1.516, 6.953], [1.999, 2.926, 6.985], [1.996, 4.361, 5.012], [0.001, 0.101, 8.94], [0.001, 1.505, 10.933], [1.998, 2.917, 10.971], [1.999, 4.333, 8.981], [-0.0, 0.089, 12.92], [-0.0, 1.617, 14.807], [2.048, 2.908, 14.867], [2.008, 4.374, 12.933], [0.013, 5.619, 1.066], [0.003, 7.16, 2.97], [2.0, 8.589, 2.965], [2.009, 9.936, 0.925], [-0.004, 5.765, 4.986], [-0.002, 7.163, 6.99], [1.999, 8.569, 6.992], [1.997, 9.974, 4.985], [0.001, 5.743, 8.979], [-0.001, 7.17, 10.966], [1.995, 8.588, 10.998], [1.997, 9.992, 8.987], [0.002, 5.778, 12.972], [-0.002, 7.113, 15.004], [2.02, 8.491, 14.995], [2.002, 9.981, 13.029], [3.947, 0.104, 1.025], [3.985, 1.53, 3.006], [5.989, 2.937, 2.986], [5.982, 4.261, 0.944], [3.996, 0.083, 4.983], [3.995, 1.51, 6.974], [5.992, 2.925, 6.983], [5.994, 4.343, 4.988], [3.994, 0.103, 8.977], [3.994, 1.506, 10.98], [5.994, 2.918, 10.994], [5.993, 4.331, 8.991], [3.996, 0.108, 12.989], [3.988, 1.46, 15.017], [5.941, 2.916, 14.951], [5.984, 4.366, 12.98], [3.97, 5.651, 1.011], [3.992, 7.16, 2.946], [5.992, 8.571, 3.037], [5.988, 10.095, 1.142], [3.999, 5.76, 4.963], [3.998, 7.16, 6.97], [5.992, 8.57, 7.017], [5.994, 9.975, 5.028], [3.995, 5.745, 8.965], [3.997, 7.185, 10.942], [5.997, 8.586, 10.979], [5.994, 9.999, 8.989], [3.995, 5.784, 12.93], [4.002, 7.073, 14.981], [5.979, 8.476, 14.9], [5.99, 9.989, 12.982], [0.07, 0.074, 16.786], [7.992, 1.456, 18.987], [2.012, 2.666, 18.907], [1.997, 4.199, 16.959], [0.019, -0.052, 20.773], [7.986, 1.438, 22.59], [2.011, 2.666, 22.623], [2.021, 4.089, 20.761], [7.912, 5.597, 16.884], [7.993, 6.987, 18.912], [2.019, 8.425, 18.923], [2.107, 9.766, 16.988], [0.023, 5.366, 20.759], [0.141, 6.856, 22.69], [2.087, 8.39, 22.664], [2.007, 9.871, 20.802], [3.922, -0.004, 16.956], [3.986, 1.362, 18.886], [5.975, 2.709, 18.896], [5.991, 4.161, 16.972], [3.978, -0.053, 20.775], [3.991, 1.344, 22.686], [5.974, 2.711, 22.68], [5.968, 4.125, 20.788], [4.072, 5.596, 16.897], [4.003, 6.963, 18.944], [5.985, 8.401, 18.951], [5.892, 9.804, 16.953], [3.969, 5.421, 20.838], [3.866, 6.825, 22.696], [5.948, 8.293, 22.571], [5.993, 9.997, 20.655], [0.08, -0.07, 24.657], [7.991, 1.465, 26.715], [2.02, 2.671, 26.631], [1.996, 4.073, 24.635], [0.011, -0.089, 28.474], [7.997, 1.363, 30.369], [2.0, 2.728, 30.405], [2.014, 4.083, 28.485], [7.923, 5.435, 24.663], [7.992, 6.976, 26.576], [2.027, 8.424, 26.547], [2.15, 9.739, 24.598], [0.016, 5.362, 28.44], [0.106, 6.923, 30.323], [2.066, 8.451, 30.319], [2.012, 9.873, 28.414], [3.917, 0.009, 24.629], [3.982, 1.364, 26.558], [5.964, 2.717, 26.55], [5.969, 4.093, 24.613], [3.995, -0.08, 28.425], [3.997, 1.362, 30.343], [6.0, 2.735, 30.376], [5.977, 4.108, 28.45], [4.028, 5.485, 24.612], [3.998, 6.932, 26.604], [5.974, 8.392, 26.666], [5.856, 9.836, 24.709], [3.977, 5.41, 28.529], [3.883, 6.901, 30.346], [5.937, 8.494, 30.531], [5.994, 9.97, 28.374]]}, "run_times": ["r²SCAN+rVV10 relaxation of a strained layer in VASP, 2 runs (4 to 32 atoms): 31 to 2,362 s each on 16 vCPUs (AMD EPYC).", "r²SCAN and HSE06 levels of a strained layer in VASP, 2 runs (4 to 32 atoms): 118 to 1,723 s each on 16 vCPUs (AMD EPYC, Intel Xeon).", "r²SCAN levels of a strained layer, without and with spin–orbit coupling, in VASP, 2 runs (4 to 32 atoms): 30 to 1,730 s each on 16 vCPUs (AMD EPYC).", "r²SCAN relaxation of the superlattice in VASP (128 atoms): 3,719 s on 60 vCPUs (AMD EPYC)."]}